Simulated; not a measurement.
{"formula": "C10H10Br2HgN6O2", "space_group": "P-1", "property": "band gap", "method": {"name": "HSE06, without phonons or spin–orbit coupling, but for the values that name the coupling", "program": "dft", "known_error": "In our tests on 150 semiconductors to which it gave 1 to 4 eV, HSE06 missed the measured gap by 0.3 eV on average, and was up to about 1 eV too narrow in ionic ones."}, "notes": ["The change that spin–orbit coupling makes to the gap is from HSE06 made self-consistent with it.", "Coordinates of k are in the reciprocal axes of the conventional cell."], "structure": {"cell": {"a": 3.863, "b": 6.404, "c": 14.736, "alpha": 102.13, "beta": 93.23, "gamma": 98.31}, "sites": [["Hg", "1a", 0, 0, 0], ["C", "2i", 0.1064, 0.4814, 0.7077], ["C", "2i", 0.1039, 0.5785, 0.8016], ["C", "2i", 0.1227, 0.1423, 0.2395], ["C", "2i", 0.1258, 0.2416, 0.3331], ["C", "2i", 0.2785, 0.1362, 0.4042], ["O", "2i", 0.409, 0.9701, 0.3769], ["N", "2i", 0.0094, 0.2327, 0.1725], ["N", "2i", 0.0078, 0.4291, 0.3599], ["N", "2i", 0.2727, 0.2306, 0.4932], ["H", "2i", 0.2022, 0.3285, 0.6874], ["H", "2i", 0.1954, 0.5049, 0.8565], ["H", "2i", 0.1575, 0.3635, 0.5128], ["H", "2i", 0.2169, -0.0108, 0.2189], ["H", "2i", 0.3842, 0.1629, 0.5426], ["Br", "2i", 0.3769, 0.749, 0.0586]], "relaxed_in": "r²SCAN+rVV10", "starting_structure": "a measured one from the Crystallography Open Database"}, "values": {"band_gap_eV": 3.16, "gap_type": "direct", "valence_top_at": "zone-boundary point k = (0, 0.5, −0.5)", "conduction_bottom_at": "zone-boundary point k = (0, 0.5, −0.5)", "least_direct_gap_eV": 3.16, "band_gap_with_spin_orbit_eV": 3.12, "least_direct_gap_with_spin_orbit_eV": 3.12}, "ground_state": {"method": "r²SCAN+rVV10", "program": "dft", "energy_above_hull_meV_per_atom": 210, "band_gap_eV": 2.29, "band_gap_with_spin_orbit_eV": 2.24, "magnetic_order": "none"}, "notes_on_the_results": {"notes": ["The conduction bands are as low at a point near k = (0.03, −0.47, 0.67), to within 0.01 eV.", "The remaining notes are on the crystal's structure and ground state.", "Its volume ends 7% smaller than in the measured structure from which it began. The calculation leaves out thermal and zero-point expansion."]}, "run_times": {"this_property": ["HSE06 single point with band energies, 2 runs (31 atoms): 18 s (32 k-points, bands at 6 k-points) and 20 s (18 k-points, bands at 2 k-points) on 16 vCPUs.", "HSE06+SOC single point with band energies (31 atoms, 18 k-points, bands at 2 k-points): 1.9 min on 32 vCPUs (Intel Xeon).", "Together these used 70 vCPU-minutes."]}}